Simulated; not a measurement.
{"formula": "Mn2GeCl6", "space_group": "C2/m", "property": "refractive index and optical absorption", "method": {"name": "r²SCAN+U+rVV10 by independent particles, moved to HSE06's gap, without excitons, local fields, phonons or spin–orbit coupling", "program": "dft", "known_error": "We have no test on magnets, and in our tests on 54 other crystals with direct gaps over 1.2 eV, it missed the refractive index measured below the gap by 3% on average."}, "notes": ["In a magnet one shift for all transitions is crude, and those within an ion's own shell, which colour many such crystals, are missing.", "The onsets share the error of HSE06's gap. We have no test on such salts of divalent manganese, and in our tests on ten ionic halides without moments, to which it gave 4 to 6 eV, HSE06 was 1.1 to 2.6 eV narrower than the measured band gap.", "The remaining notes are on the crystal's structure and ground state.", "In our tests on five chlorides and bromides, the gap in r²SCAN with a U was up to 1.5 eV too narrow.", "r²SCAN+U+rVV10 can choose the wrong magnetic order, or give one to a crystal that really has none."], "structure": {"cell": {"a": 6.412, "b": 11.069, "c": 6.613, "beta": 111.8}, "sites": [["Mn", "4g", 0, 0.1665, 0], ["Ge", "2c", 0, 0, 0.5], ["Cl", "4i", 0.2373, 0, 0.2447], ["Cl", "8j", 0.2343, 0.1718, 0.7692]], "relaxed_in": "r²SCAN+U+rVV10 (U = 1.7 eV on Mn)", "starting_structure": "a calculated one from the Alexandria database"}, "values": {"refractive_index_at_long_wavelengths": 1.99, "electronic_permittivity": 3.97, "refractive_index_at_589_nm": 2.06, "refractive_index_at_589_nm_by_polarisation": {"at 5° from a": 1.99, "along b": 2.09, "nearly perpendicular to the ab plane": 2.1}, "birefringence_at_long_wavelengths": 0.086, "birefringence_at_589_nm": 0.107, "abbe_number": 20, "onset_of_direct_absorption_at_1_per_μm_eV": 4.38, "onset_above_band_gap_eV": 0.01, "onset_of_direct_absorption_at_10_per_μm_eV": 4.44, "direct_absorption_at_589_nm_per_μm": 0, "efficiency_of_an_ideal_solar_cell_0.5_μm_thick_by_direct_absorption_percent": 0.0}, "ground_state": {"method": "r²SCAN+U+rVV10", "program": "dft", "energy_above_hull_meV_per_atom": 53, "magnetic_order": "antiferromagnetic"}, "notes_on_the_results": {"notes": ["Every transition is moved up by 0.67 eV, which makes the least direct gap 4.37 eV, as in HSE06. That is also its band gap, to within 0.02 eV.", "The transition across r²SCAN+U+rVV10's least direct gap is forbidden or nearly so: its Kane energy 2|p|²/m is under 0.01 eV. The first transition at that point whose mean Kane energy is 1 eV or more lies 0.20 eV higher. But absorption is strong just above that gap, so the transition across the least direct gap doesn't describe the edge.", "Some polarisation reaches 1 per μm at 4.37 eV, and at 4.60 eV all of them do, a spread of 0.22 eV. The first polarisation lies at 47° from c and the last at 34° from c, 81° apart.", "Up to 11 eV, the mean ε₂, smoothed by 0.1 eV, has peaks of 4.8 at 4.7 eV, 5.0 at 5.2 eV and 4.4 at 6.7 eV.", "The remaining notes are on the crystal's structure and ground state.", "The crystal's relaxation began in space group C2/c with 18 atoms in the primitive cell, and ended within 0.03 Å of the higher symmetry of space group C2/m."]}, "run_times": {"this_property": ["HSE06 single point with band energies (18 atoms, 12 k-points, bands at 8 k-points, spin-polarised): 28 s on 16 vCPUs (AMD EPYC).", "r²SCAN+U+rVV10 single point with independent-particle optics (18 atoms, 108 k-points, 186 bands, k·p interpolation between the k-points, spin-polarised): 61 s on 16 vCPUs (AMD EPYC).", "r²SCAN+U+rVV10 single point with independent-particle optics (18 atoms, 108 k-points, 1 k-point for the optics, 61 empty bands, spin-polarised): 30 s on 16 vCPUs (AMD EPYC).", "Together these used 32 vCPU-minutes."]}}